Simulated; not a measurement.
{"formula": "La2ZnIn", "space_group": "P4/mmm", "property": "relaxed structure and formation energy", "method": {"name": "r²SCAN", "program": "dft", "known_error": "On alloys and other crystals with few anions or none in our tests, it missed measured formation enthalpies by 0.05 eV per atom and volumes by 1.5% on average. Its competing phases and elements may have used any of our builds. Put on one zero, their energies agreed within 0.13 meV per atom in nine of ten, but about one magnetic run in fifty ended in another state."}, "notes": ["A learned potential took the relaxation's first steps, and DFT finished it. No distortion of lower symmetry was looked for, except any that an order of spins or orbitals brings, so the crystal may be unstable against one.", "The hull is built from a list of measured and predicted phases of these elements, in the same method. Most of those were relaxed by a learned potential and then loosely by DFT, which in a few left the potential's cell as it was.", "The states at the Fermi level are averaged over about 0.1 eV.", "The formation energy is relative to double hcp La, hcp Zn and tetragonal In."], "caution": "Some of these results are doubtful; see the notes after them.", "structure": {"cell": {"a": 3.836, "c": 7.798}, "sites": [["La", "2g", 0, 0, 0.229], ["Zn", "1c", 0.5, 0.5, 0], ["In", "1d", 0.5, 0.5, 0.5]], "relaxed_in": "r²SCAN", "before_relaxation": {"source": "a calculated one, made by putting other elements into a structure from the Materials Project or the Crystallography Open Database and relaxing it with the learned potential PET-OMat", "space_group": "P4/mmm", "cell": {"a": 3.848, "c": 7.779}, "sites": [["La", "2g", 0, 0, 0.2311], ["Zn", "1c", 0.5, 0.5, 0], ["In", "1d", 0.5, 0.5, 0.5]]}}, "values": {"formation_energy_eV_per_atom": -0.485, "energy_above_hull_meV_per_atom": 21, "cohesive_energy_eV_per_atom": 3.42, "band_gap_eV": 0.0, "states_at_fermi_level_per_eV_per_atom": 0.82, "unenhanced_sommerfeld_coefficient_mJ_per_K2_per_mol_of_atoms": 1.92, "density_g_per_cm3": 6.63, "volume_Å3_per_atom": 28.69, "magnetic_order": "none", "dimensions_of_bonding": 3, "is_polar": false, "nearest_neighbours_Å": {"La–Zn": 3.25, "La–In": 3.44}, "neighbours": {"La": "4 Zn at 3.25 Å, 4 In at 3.44 Å and 5 La (1 at 3.57 and 4 at 3.84 Å)", "Zn": "8 La at 3.25 Å [cube]", "In": "8 La at 3.44 Å"}, "shortest_distances_of_other_pairs_Å": {"Zn–Zn": 3.84, "In–In": 3.84, "Zn–In": 3.9}, "lowest_mixture_of_other_formulas": [{"formula": "La5In3", "space_group": "I4/mcm", "share_of_atoms": 0.5, "formation_energy_eV_per_atom": -0.547, "structure_is_by_analogy": true}, {"formula": "LaZn2", "space_group": "Imma", "share_of_atoms": 0.375, "formation_energy_eV_per_atom": -0.4, "structure_is_from": "the Materials Project"}, {"formula": "LaIn", "space_group": "I4/mmm", "share_of_atoms": 0.125, "formation_energy_eV_per_atom": -0.66, "structure_is_from": "our own calculations"}], "energy_above_that_mixture_meV_per_atom": 21}, "notes_on_the_results": {"notes": ["Learned potentials relaxed some other structures of this formula and put them higher, and DFT didn't calculate them, so one may still be lower. The nearest is in space group Fm-3m, and is estimated to lie about 10 meV per atom higher.", "The relaxed crystal is itself among the listed phases, one from Alexandria.", "No lower state came from starting with parallel or opposed spins."]}, "run_times": {"relaxation_and_ground_state": ["The learned potential PET-MAD, first guess at the structure, which DFT may not use (4 atoms): 17 s on 4 vCPUs (AMD EPYC).", "r²SCAN single point, 17 runs: from 5 s (4 atoms, 400 k-points, light settings) to 18 s (8 atoms, 192 k-points, spin-polarised, light settings) on 4 vCPUs (AMD EPYC), summing to 3.3 min.", "r²SCAN relaxation (4 atoms, 384 k-points, 5 steps): 13 s on 4 vCPUs (AMD EPYC).", "r²SCAN relaxation (4 atoms, 1,728 k-points, 5 steps): 13 s on 16 vCPUs (AMD EPYC).", "r²SCAN single point with band energies (4 atoms, 384 k-points, bands at 175 k-points): 9 s on 4 vCPUs (AMD EPYC).", "Together these used 19 vCPU-minutes."]}}